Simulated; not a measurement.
{"formula": "BiZn2VO6", "space_group": "P-1", "property": "point defect", "of": {"defect": "Bi on Zn's site", "site": ["Zn", "2i", 0.2762, 0.9082, 0.5885]}, "method": {"name": "HSE06 supercell at one k-point, with the atoms held where r²SCAN left them after a search in PBEsol, and corrected for its size", "program": "VASP 6.6.1, with our DFT code for the band gap and the permittivities, and pydefect 0.10.1 for the correction"}, "notes": ["Only the nearest neighbours are listed, so longer bonds may be left out.", "In such a compound of Bi and V, HSE06's gap may be too wide as well as too narrow, and the levels' depths err with it."], "structure": {"cell": {"a": 5.725, "b": 6.863, "c": 6.897, "alpha": 80.32, "beta": 79.11, "gamma": 80.56}, "sites": [["Bi", "2i", 0.2157, 0.2963, 0.2147], ["Zn", "2i", 0.2762, 0.9082, 0.5885], ["Zn", "2i", 0.2792, 0.3876, 0.6719], ["V", "2i", 0.2284, 0.8052, 0.1148], ["O", "2i", 0.009, 0.3131, 0.8941], ["O", "2i", 0.135, 0.6605, 0.6209], ["O", "2i", 0.1393, 0.9848, 0.279], ["O", "2i", 0.3373, 0.9058, 0.8823], ["O", "2i", 0.3581, 0.1904, 0.494], ["O", "2i", 0.4448, 0.6222, 0.1944]], "relaxed_in": "r²SCAN", "starting_structure": "a calculated one from the Materials Project"}, "values": {"host_band_gap_eV": 4.05, "stable_charges": [3, 1, 0], "further_charges_may_be_stable": true, "transition_levels": [{"charges": "+3/+1", "above_valence_band_eV": 0.93, "below_conduction_band_eV": 3.11}, {"charges": "+1/0", "above_valence_band_eV": null, "below_conduction_band_eV": null}]}, "ground_state": {"method": "r²SCAN", "program": "our DFT code", "energy_above_hull_meV_per_atom": 3, "magnetic_order": "none"}, "notes_on_the_results": {"notes": ["Charges from +3 to −1 were calculated, in a supercell of 80 atoms whose images lie 10.5 Å apart. There, at one mean-value k-point, away from Γ, VASP relaxed 19 defect structures with PBEsol, and then, with r²SCAN, the best at each charge that the defect held. A relaxation stops, often at its first step in the second functional, once it is predicted to gain under 4 meV more in the first or 8 meV in the second, and that gain is counted. One that runs out of steps may have up to 50 meV left. The size correction (after Kumagai and Oba) uses a static permittivity of 12.7 to 18.4 by axis. Of two sites it is on the one that is lowest at a charge of +3, by 0.91 eV in PBEsol. Its other charges were started only there, and on another site its levels may differ.", "VASP then ran HSE06 on three of the defect's structures and on the perfect cell, with the atoms held. Those are the states that were stable in r²SCAN or might become so, and the hybrid hasn't tested any other charge. The valence-band top is the perfect cell's highest level, moved by r²SCAN's step from its k-point to the true top, and the gap of 4.0 eV is HSE06's by our DFT code. These values leave out spin–orbit coupling, which narrows the ground state's gap by 0.03 eV.", "As the Fermi level rises through the gap, the defect's charge goes from +3 to +1, then 0. (+3/+1) lies 0.93 eV above the valence-band top and 3.11 eV below the conduction-band bottom. It takes more than one electron at once, but there the charge +2 lies 0.01 eV higher, so near that a negative U isn't shown. (+1/0) isn't settled: at a charge of 0, its electron might trap itself in so polar a crystal, and no distortion that would trap it was calculated. It isn't known whether the defect can turn negative.", "Counting from the valence-band top, the study from r²SCAN's energies, in the same gap, has (+3/+2) at 0.80 eV; (+2/+1) at 0.90 eV; (+1/0) not settled.", "At a charge of +3, it has 6 O at 2.05 to 2.22 Å, where Zn had 5 O at 1.96 to 2.36 Å. At a charge of +1, it has 6 O at 2.25 to 2.47 Å, where Zn had 6 O at 1.96 to 2.42 Å.", "The remaining notes are on the crystal's structure and ground state.", "Without spin–orbit coupling, a wide gap in r²SCAN of an oxide of Bi is typically within about 10% of the measured edge of absorption."], "on_the_method": {"known_error": "This sort of defect wasn't checked systematically, but donors' levels deeper than 0.1 eV were 0.3 eV from measured ones on average, and anion vacancies' 0.5 eV."}}, "run_times": {"this_property": ["Our DFT code, r²SCAN single point (20 atoms, 36 k-points): 10 s on 4 vCPUs (Intel Xeon Platinum 8488C).", "Our DFT code, HSE06 single point with band energies (20 atoms, 30 k-points, bands at 5 k-points): 3.4 min on 16 vCPUs (Intel Xeon).", "Our DFT code, r²SCAN single point with band energies (20 atoms, 80 k-points, bands at 4 k-points): 7 s on 16 vCPUs (Intel Xeon).", "Our DFT code, r²SCAN DFPT Γ-point phonons, permittivity and Born charges with their ground state (20 atoms, 36 k-points, further k-points of its own for the field's response): 37 s on 16 vCPUs (AMD EPYC).", "pydefect, finite-size charge corrections, 23 runs: 2 to 4 s each on 4 vCPUs, summing to 54 s.", "Its runs, timed or not, include those on the perfect crystal, and the semilocal search for the defect's structures."]}}